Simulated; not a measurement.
{"formula": "InNbO4", "space_group": "P2/c", "property": "large polarons", "method": {"name": "r²SCAN, by Fröhlich's model and Feynman's solution of it, from the band masses, the Born charges and the vibrations at Γ", "program": "dft", "known_error": "In our tests on six simple semiconductors and halides, the electrons' coupling lay within 20% of the value that follows from measurements in five (listed by Devreese, arXiv:cond-mat/0004497) and was half of it in CuCl (whose measured phonon we took from memory), and holes, edges of d or f bands and compounds of Pb, Bi or Po weren't tested."}, "notes": ["Spin–orbit coupling is left out. Where the edge is made of the p, d or f levels of In, it can change a mass severalfold, and the other values change with the mass.", "Masses are in electron masses, at the polar phonons' energy from each band edge, and α is the Fröhlich coupling. The model leaves out short-range forces, which can trap a carrier whatever its α.", "Here k is in the reciprocal vectors of the cell that is given.", "The remaining notes are on the crystal's structure and ground state.", "In a wide-gap oxide of Ti, V, Nb, Ta, Mo or W, the gap in r²SCAN is typically 0 to 15% below the measured edge of absorption, by our tests."], "structure": {"cell": {"a": 4.859, "b": 5.797, "c": 5.153, "beta": 91.02}, "sites": [["In", "2e", 0, 0.1812, 0.25], ["Nb", "2f", 0.5, 0.6783, 0.25], ["O", "4g", 0.2404, 0.1188, 0.5985], ["O", "4g", 0.2851, 0.3974, 0.0615]], "relaxed_in": "r²SCAN", "starting_structure": "a measured one from the Crystallography Open Database"}, "values": {"electron_frohlich_coupling": null, "electron_polaron_binding_meV": null, "electron_polaron_mass_m_e": null, "hole_frohlich_coupling": null, "hole_polaron_binding_meV": null, "hole_polaron_mass_m_e": null, "mean_longitudinal_polar_phonon_meV": 76}, "ground_state": {"method": "r²SCAN", "program": "dft", "energy_above_hull_meV_per_atom": 0, "magnetic_order": "none"}, "notes_on_the_results": {"notes": ["ε∞ is 4.84 and ε₀ is 19.7, and 1/ε∞ − 1/ε₀, as a mean over directions, is 0.155. The longitudinal polar modes that screen most lie between 38 and 101 meV.", "Electrons, at a point near k = (0.16, 0, 0.49): the conductivity mass is 1.2, and α uses ⟨√m⟩² = 1.3. Summed over the polar modes, α is 2.41, and with a mean phonon of 76 meV the length √(ħ/2mω) is 6.3 Å. The polaron is bound by 189 meV, and its mass is 2.0. None of these numbers for the electrons counts as a value, since in r²SCAN another valley, or a flat stretch of the band, lies within 0.05 eV of their edge, and the model leaves that out.", "Holes, at a point near k = (0.31, 0, −0.26): the conductivity mass is 2.2, and α uses ⟨√m⟩² = 2.2. Summed over the polar modes, α is 3.14, and with a mean phonon of 76 meV the length √(ħ/2mω) is 4.8 Å. The polaron is bound by 249 meV, and its mass is 4.3. So heavy a carrier, with so short a length, may really be a small polaron, which this model doesn't describe. None of these numbers for the holes counts as a value, since in r²SCAN another valley, or a flat stretch of the band, lies within 0.05 eV of their edge, and the model leaves that out."]}, "run_times": {"this_property": ["r²SCAN DFPT Γ-point phonons, permittivity and Born charges with their ground state (12 atoms, 72 k-points, 288-point k-mesh for the field's response in a reduced basis): 4.5 min on 16 vCPUs (AMD EPYC).", "r²SCAN single point with band energies, 2 runs (12 atoms, 72 k-points, bands at 197 k-points): 7 to 10 s each on 16 vCPUs (AMD EPYC).", "r²SCAN single point with band energies, 7 runs (12 atoms, 72 k-points): from 5 s (bands at 1 k-point) to 12 s (bands at 34 k-points) on 4 vCPUs (AMD EPYC), summing to 64 s.", "Together these used 80 vCPU-minutes."]}}